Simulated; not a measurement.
{"formula": "Ba2AgGa3", "space_group": "Fmmm", "property": "electric field gradients and quadrupole couplings", "method": {"name": "r²SCAN", "program": "dft", "known_error": "In our tests on 74 crystals, 83 quadrupole couplings of various elements lay typically 10% from the measured ones, and within 25% four times in five, though small ones can be far off."}, "notes": ["The gradients are for atoms at rest. Vzz is the tensor's principal value of largest size. A coupling is the size of eQVzz/h, for the isotope's tabulated quadrupole moment Q (Stone, IAEA, INDC(NDS)-0833, 2021). A site's number counts its element's sites in the structure's order."], "caution": "Some of these results are doubtful; see the notes after them.", "values": {"sites": {"Ba1": {"Vzz_1e21_V_per_m2": -7.68, "asymmetry": 0.85, "isotope": "137Ba", "quadrupole_coupling_size_MHz": 43.8, "highest_NQR_line_MHz": 24.4}, "Ba2": {"Vzz_1e21_V_per_m2": 6.31, "asymmetry": 0.96, "isotope": "137Ba", "quadrupole_coupling_size_MHz": 36.0, "highest_NQR_line_MHz": 20.6}, "Ag": {"Vzz_1e21_V_per_m2": 17.9, "asymmetry": 0.08}, "Ga1": {"Vzz_1e21_V_per_m2": 3.53, "asymmetry": 0.12, "Vzz_axis": "along b", "isotope": "69Ga", "quadrupole_coupling_size_MHz": 14.6, "highest_NQR_line_MHz": 7.31}, "Ga2": {"Vzz_1e21_V_per_m2": 3.71, "asymmetry": 0.4, "Vzz_axis": "along b", "isotope": "69Ga", "quadrupole_coupling_size_MHz": 15.4, "highest_NQR_line_MHz": 7.88}}}, "structure": {"cell": {"a": 9.092, "b": 9.795, "c": 15.768}, "sites": [["Ba", "8f", 0.25, 0.25, 0.25], ["Ba", "8h", 0, 0.2317, 0], ["Ag", "8i", 0, 0, 0.1686], ["Ga", "8i", 0, 0, 0.3399], ["Ga", "16n", 0.2357, 0, 0.4198]], "relaxed_in": "r²SCAN", "starting_structure": "a calculated one from the Alexandria database"}, "ground_state": {"method": "r²SCAN", "program": "dft", "energy_above_hull_meV_per_atom": 47, "magnetic_order": "none"}, "notes_on_the_results": {"notes": ["By Löwdin's projections, Ga1's p orbital along the axis of Vzz holds 0.77 electrons, and the two across it 0.79 each on average; Ga2's p orbital along the axis of Vzz holds 0.73 electrons, and the two across it 0.77 each on average. These counts move charge from anions to cations, so they compare only between sites with like neighbours, and to about 0.03 electron. In our tests an imbalance of under 0.2 electron followed the gradient poorly.", "At Ba1, Ba2 and Ag, a coarser mesh of k-points may change the gradient by up to a quarter, or by 0.04 × 10²¹ V/m² where it is small.", "Where the asymmetry is near 1, Vzz's sign and axis say little."]}, "run_times": {"this_property": ["r²SCAN single point with electric field gradients, 2 runs (12 atoms): 14 s (256 k-points) and 22 s (512 k-points) on 16 vCPUs (AMD EPYC).", "r²SCAN single point (12 atoms, 256 k-points): 19 s on 16 vCPUs (AMD EPYC).", "Together these used 15 vCPU-minutes."]}}